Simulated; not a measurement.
{"formula": "InHf5S8", "space_group": "C2/m", "property": "electric field gradients and quadrupole couplings", "method": {"name": "r²SCAN", "program": "dft", "known_error": "In our tests on 74 crystals, 83 quadrupole couplings of various elements lay typically 10% from the measured ones, and within 25% four times in five, though small ones can be far off."}, "notes": ["The gradients are for atoms at rest. Vzz is the tensor's principal value of largest size. A coupling is the size of eQVzz/h, for the isotope's tabulated quadrupole moment Q (Stone, IAEA, INDC(NDS)-0833, 2021). A site's number counts its element's sites in the structure's order.", "Spin–orbit coupling is left out, which can move the gradients at and beside In and Hf. In our tests it moved some heavy elements' by next to nothing, and Bi's in Bi₂Se₃ by over half."], "caution": "Some of these results are doubtful; see the notes after them.", "structure": {"cell": {"a": 18.459, "b": 3.556, "c": 9.414, "beta": 104.28}, "sites": [["In", "2a", 0, 0, 0], ["Hf", "2d", 0, 0.5, 0.5], ["Hf", "4i", 0.1679, 0, 0.4931], ["Hf", "4i", 0.2063, 0, 0.8493], ["S", "4i", 0.0766, 0, 0.6638], ["S", "4i", 0.2581, 0, 0.3256], ["S", "4i", 0.3391, 0, 0.0024], ["S", "4i", 0.4105, 0, 0.6677]], "relaxed_in": "r²SCAN", "starting_structure": "a guess, made by putting other elements into another crystal's structure, and relaxing or resizing it with learned potentials"}, "values": {"sites": {"In": {"Vzz_1e21_V_per_m2": -9.7, "asymmetry": 0.26, "Vzz_axis": "along b (towards a neighbouring In)", "isotope": "115In", "quadrupole_coupling_size_MHz": 181, "highest_NQR_line_MHz": 30.0}, "Hf1": {"Vzz_1e21_V_per_m2": 7.87, "asymmetry": 0.97, "isotope": "177Hf", "quadrupole_coupling_size_MHz": 641, "highest_NQR_line_MHz": 124}, "Hf2": {"Vzz_1e21_V_per_m2": -10.5, "asymmetry": 0.2, "isotope": "177Hf", "quadrupole_coupling_size_MHz": 858, "highest_NQR_line_MHz": 183}, "Hf3": {"Vzz_1e21_V_per_m2": -6.72, "asymmetry": 0.66, "isotope": "177Hf", "quadrupole_coupling_size_MHz": 548, "highest_NQR_line_MHz": 112}, "S1": {"Vzz_1e21_V_per_m2": -2.1, "asymmetry": 0.34, "isotope": "33S", "quadrupole_coupling_size_MHz": 3.52, "highest_NQR_line_MHz": 1.79}, "S2": {"Vzz_1e21_V_per_m2": -3.1, "asymmetry": 0.24, "isotope": "33S", "quadrupole_coupling_size_MHz": 5.2, "highest_NQR_line_MHz": 2.63}, "S3": {"Vzz_1e21_V_per_m2": 1.87, "asymmetry": 0.41, "isotope": "33S", "quadrupole_coupling_size_MHz": 3.14, "highest_NQR_line_MHz": 1.62}, "S4": {"Vzz_1e21_V_per_m2": 0.94, "asymmetry": 0.19, "isotope": "33S", "quadrupole_coupling_size_MHz": 1.58, "highest_NQR_line_MHz": 0.796}}}, "ground_state": {"method": "r²SCAN", "program": "dft", "energy_above_hull_meV_per_atom": 67, "magnetic_order": "none"}, "notes_on_the_results": {"notes": ["By Löwdin's projections, In's p orbital along the axis of Vzz holds 0.43 electrons, and the two across it 0.24 each on average. These counts move charge from anions to cations, so they compare only between sites with like neighbours, and to about 0.03 electron. In our tests an imbalance of under 0.2 electron followed the gradient poorly.", "At Hf1, Hf2, Hf3, S1, S2, S3 and S4, a coarser mesh of k-points may change the gradient by up to a quarter, or by 0.04 × 10²¹ V/m² where it is small.", "Where the asymmetry is near 1, Vzz's sign and axis say little."]}, "run_times": {"this_property": ["r²SCAN single point with electric field gradients, 2 runs (14 atoms): 14 s (360 k-points) and 18 s (648 k-points) on 16 vCPUs (AMD EPYC).", "r²SCAN single point (14 atoms, 360 k-points): 19 s on 16 vCPUs (AMD EPYC).", "Together these used 14 vCPU-minutes."]}}